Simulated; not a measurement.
{"formula": "FePd6Bi", "space_group": "Fm-3m", "property": "electric field gradients and quadrupole couplings", "method": {"name": "r²SCAN", "program": "our DFT code", "known_error": "In our tests on 74 crystals, none a known magnet or with a U, 83 quadrupole couplings lay typically 10% from the measured ones, but small ones can be far off, and in four salts with nearly degenerate d orbitals Fe's Mössbauer splittings were mostly 1.6 to 3 times too large."}, "notes": ["The gradients are for atoms at rest. Vzz is the tensor's principal value of largest size. A coupling is the size of eQVzz/h, for the isotope's tabulated quadrupole moment Q (Stone, IAEA, INDC(NDS)-0833, 2021).", "Spin–orbit coupling is left out, which can move the gradients at and beside Bi. In our tests it moved some heavy elements' by next to nothing, and Bi's in Bi₂Se₃ by over half.", "The gradient at Pd is what is left of large parts that cancel. In our repeats of gradients over 0.3 × 10²¹ V/m² that passed our other checks, our DFT code's and VASP's sizes differed by over a quarter at 3 of 36 sites of Pd and 12 of 55 of Pt.", "The gradients are those of the magnetic state, whose order, uneven filling of the orbitals or slight distortion can give a site a gradient or an asymmetry that the structure's symmetry forbids. Where it makes a site's atoms differ, the largest is given. An NQR line leaves out the hyperfine field of that order, which would split it.", "The remaining notes are on the crystal's structure and ground state.", "r²SCAN puts the magnetic metals Cr, Fe and Co too low in energy beside many of their compounds, so one that has been made can seem unstable, most of all where that element is among its competing phases.", "r²SCAN can give a metal moments that are too large, or that the real one lacks, and can choose the wrong order."], "caution": "Some of these results are doubtful; see the notes after them.", "values": {"sites": {"Fe": {"Vzz_1e21_V_per_m2": -3.44, "asymmetry": 0.0}, "Pd": {"Vzz_1e21_V_per_m2": 8.09, "asymmetry": 0.81, "isotope": "105Pd", "quadrupole_coupling_size_MHz": 129, "highest_NQR_line_MHz": 35.2}, "Bi": {"Vzz_1e21_V_per_m2": null}}}, "structure": {"cell": {"a": 7.967}, "sites": [["Fe", "4a", 0, 0, 0], ["Pd", "24d", 0, 0.25, 0.25], ["Bi", "4b", 0.5, 0.5, 0.5]], "relaxed_in": "r²SCAN", "starting_structure": "a calculated one, made by putting other elements into a structure from the Materials Project or the Crystallography Open Database and relaxing it with the learned potential PET-OMat"}, "ground_state": {"method": "r²SCAN", "program": "our DFT code", "energy_above_hull_meV_per_atom": 41, "magnetic_order": "antiferromagnetic"}, "notes_on_the_results": {"notes": ["In 10²¹ V/m², Vzz comes out as +0.84 (asymmetry 0.00) at Bi. That isn't given as a value, since this run lacks the harder PAW data that we use for that element.", "By Löwdin's projections, Pd's d orbitals hold 9.41 electrons, and dxy + dx²−y² − (dxz + dyz)/2 − dz² is +0.07, with z along the axis of Vzz. These counts move charge from anions to cations, so they compare only between sites with like neighbours, and to about 0.03 electron. A positive imbalance makes Vzz more positive, but uneven p orbitals, which aren't counted, often outweigh it.", "At Fe, a coarser mesh of k-points may change the gradient by up to a quarter, or by 0.04 × 10²¹ V/m² where it is small.", "Where the asymmetry is near 1, Vzz's sign and axis say little."]}, "run_times": {"this_property": ["Our DFT code, r²SCAN single point with electric field gradients, 2 runs (16 atoms, spin-polarised): 41 s (392 k-points) and 45 s (864 k-points) on 16 vCPUs (AMD EPYC).", "Our DFT code, r²SCAN single point (16 atoms, 392 k-points, spin-polarised): 42 s on 16 vCPUs (AMD EPYC).", "Together these used 34 vCPU-minutes."]}}